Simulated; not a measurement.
{"formula": "RbTl2MgF5", "space_group": "Immm", "property": "effective masses", "method": {"name": "r²SCAN without spin–orbit coupling or phonons, as the bare bands' conductivity masses, averaged over each edge's carriers at 300 K", "program": "The DFT code and BoltzTraP2 26.3.1", "known_error": "We have no test on bands as narrow as its holes', whose masses depend strongly on the functional, and whose real carriers often hop as small polarons, while in our tests the electrons' masses of 12 semiconductors were 8% off HSE06's."}, "notes": ["A carrier's mass is the harmonic mean over directions.", "The distance to the next band is the least at one k-point, among the states within 0.1 eV of the edge.", "Spin–orbit coupling on its heavy atoms can change the masses markedly.", "Coordinates of k are in the reciprocal axes of the conventional cell.", "The remaining notes are on the crystal's structure and ground state.", "Without spin–orbit coupling, the gap in r²SCAN of a halide of Tl or Pb is typically about 10% too narrow.", "With spin–orbit coupling a gap in r²SCAN is usually too narrow, so it needn't be nearer the real one than the gap without."], "values": {"electron_mass_mₑ": 0.68, "electron_masses_by_direction_mₑ": {"along a": 0.43, "along b": 0.64, "along c": 1.8}, "electron_density_of_states_mass_mₑ": 1.3, "effective_density_of_conduction_states_at_300_K_per_cm3": 3.8e+19, "conduction_bottom_at": "zone-boundary point k = (0.5, 0.5, 0)", "distance_to_the_next_conduction_band_eV": 0.07, "hole_mass_mₑ": 4.3, "hole_masses_by_direction_mₑ": {"along a": 3.2, "along c": 3.5, "along b": 10}, "hole_density_of_states_mass_mₑ": 7.8, "effective_density_of_valence_states_at_300_K_per_cm3": 5.4e+20, "valence_top_at": "near k = (0.37, 0, 0)", "distance_to_the_next_valence_band_eV": 0.01}, "structure": {"cell": {"a": 3.924, "b": 6.227, "c": 13.187}, "sites": [["Rb", "2a", 0, 0, 0], ["Tl", "4j", 0.5, 0, 0.291], ["Mg", "2c", 0.5, 0.5, 0], ["F", "2d", 0.5, 0, 0.5], ["F", "8l", 0, 0.2227, 0.3911]], "relaxed_in": "r²SCAN", "starting_structure": "a calculated one from the Alexandria database"}, "ground_state": {"method": "r²SCAN", "program": "dft", "energy_above_hull_meV_per_atom": 29, "magnetic_order": "none"}, "run_times": {"this_property": ["r²SCAN single point with band energies, 2 runs (9 atoms, 72 k-points): 5 s (bands at 1 k-point) and 13 s (bands at 77 k-points) on 4 vCPUs (Intel Xeon).", "r²SCAN single point with band energies, 4 runs (9 atoms, 72 k-points): from 8 s to 12 s (both of those: bands at 320 k-points) on 16 vCPUs (Intel Xeon), summing to 40 s.", "BoltzTraP2, band interpolation and Boltzmann transport (9 atoms, 4 bands, 574 irreducible k-points): 5 s on 4 vCPUs (AMD EPYC).", "Together these used 12 vCPU-minutes."]}}